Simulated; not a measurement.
{"formula": "GaN", "space_group": "F-43m", "property": "dielectric response", "method": {"name": "r²SCAN perturbation theory, at 0 K", "program": "dft", "known_error": "In our tests against measurements, in r²SCAN, electronic permittivities of main-group and closed-shell compounds were typically 4% too high (65 crystals), and static ones under 20 were 4% off (85, mostly measured at room temperature)."}, "notes": ["The indices and the reflectance, at normal incidence, hold well below the gap and above the vibrations, and the polarisability is by Clausius and Mossotti's relation.", "The listed frequencies are harmonic, at Γ and transverse, with each degenerate set given once. Stability away from Γ wasn't calculated.", "The static permittivity is for a cell that keeps its shape, so it leaves out any part from a piezoelectric strain.", "The remaining notes are on the crystal's structure and ground state.", "The gap in r²SCAN is typically 20 to 30% too narrow, by our tests."], "structure": {"cell": {"a": 4.498}, "sites": [["Ga", "4a", 0, 0, 0], ["N", "4c", 0.25, 0.25, 0.25]], "relaxed_in": "r²SCAN", "starting_structure": "a calculated one from the Open Quantum Materials Database"}, "values": {"static_permittivity": 9.95, "electronic_permittivity": 5.5, "ionic_permittivity": 4.44, "refractive_index": 2.35, "principal_refractive_indices": [2.346, 2.346, 2.346], "birefringence": 0.0, "reflectance_below_the_gap": 0.162, "electronic_polarisability_Å3_per_formula_unit": 3.26, "static_permittivity_tensor": [[9.95, 0, 0], [0, 9.95, 0], [0, 0, 9.95]], "electronic_permittivity_tensor": [[5.5, 0, 0], [0, 5.5, 0], [0, 0, 5.5]], "born_charges_e": [{"site": "Ga", "mean": 2.67}, {"site": "N", "mean": -2.67}], "infrared_active_frequencies_cm-1": [546], "permittivity_that_each_adds": [4.44], "other_optical_frequencies_cm-1": [], "highest_polar_longitudinal_frequency_cm-1": 734}, "measured": ["Measured: electronic permittivity 5.35 (zinc blende, single crystal, 300 K).", "Measured: highest zone-centre phonon 552 cm⁻¹.", "Measured: refractive index 2.5 (zincblende, at 413 nm).", "Measured: refractive index 2.3 (zincblende, at 1550 nm).", "Measured: static permittivity 9.3 (zincblende).", "Measured: static permittivity 9.4 (zincblende, 300 K).", "Measured: zone-centre LO phonon 742 cm⁻¹ (zincblende).", "Measured: zone-centre LO phonon 92.1 meV (zinc blende, single crystal, 300 K)."], "ground_state": {"method": "r²SCAN", "program": "dft", "energy_above_hull_meV_per_atom": 7, "magnetic_order": "none"}, "notes_on_the_results": {"notes": ["The ions' part of the static permittivity comes from the vibration at 546 cm⁻¹, whose kinetic energy is 83% N and 17% Ga.", "The remaining notes are on the crystal's structure and ground state.", "The crystal lies 7 meV per atom above another structure of this formula, one from the Materials Project in space group P6_3mc."]}, "run_times": {"this_property": ["r²SCAN DFPT Γ-point phonons, permittivity and Born charges with their ground state (2 atoms, 9×9×9 k-mesh, 10×10×10 k-mesh for the field's response in a reduced basis): 38 s on 4 vCPUs (AMD EPYC)."]}}